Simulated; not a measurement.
{"material": "amorphous SiO₂/largely crystalline HfO₂ with an oxide layer of 75% Na and 25% Ta", "family": "dipole layers between amorphous silica and largely crystalline hafnia", "design": {"dopant": "Na", "codopant": "Ta", "share": 25}, "added_cations_1e14_per_cm2": {"Na": 5.44, "Ta": 1.81}, "method": "Learned potentials made this structure. NEP89 quenched the two films, and PET-MAD relaxed them, and then, with every mass set to 25 u, melted the middle of the stack at 5000 K, held it at 3200 K for 4.5 ps, cooled it to 1400 K in 9 ps and then to 100 K, and relaxed it. r²SCAN at 500 eV (PAW, Γ point, dipole correction) then relaxed it for up to 12 steps, towards 0.12 eV/Å. Atoms tagged 0 stayed where the potentials put them, and those tagged 2 moved as one body. The undoped stacks' and crystalline oxides' values were calculated beforehand in the DFT code, with the same PAW files. A threshold shift is the vacuum step of a blank, which is the same stack with a layer of HfO₂, less this stack's.", "check_against_measurements": "This method missed its check: for six elements, differences between mean shifts were 0.32 V off, where 0.25 was allowed and predicting no change gives 0.44. That supports a large change's direction, and not its size. The other quantities are unchecked. No measured shift was compared for Na.", "limits": "There is no silicon channel, gate metal or fixed charge, and the layer was put at the interface by hand. The potentials have no explicit long-range electrostatics. PET-MAD's energies favour large dipoles more than r²SCAN's do, so it probably exaggerates differences between layers. The slab's free faces can set its gap. The melt's height is fixed by an assumed volume for each oxide, which the added thickness mostly repeats.", "note": "This is one small glass. Its step scatters from glass to glass by 0.6 to 1.2 V, depending on the layer, so only the mean of many is a prediction. A state's shares are as the DFT code divides it among the atoms, and another division would give other shares.", "zero_of_the_shifts": "The blank only adds HfO₂ to HfO₂, which should shift nothing, yet its vacuum step lies 0.26 ± 0.05 V from that of the stack with no layer, for an unknown cause. So the zero of these shifts is unsure by about that much, and those from the blank were mostly more negative than the measured ones.", "threshold_shift_of_all_cells_V": {"mean": -1.334, "standard_error": 0.088, "cells": 127, "mean_from_the_stack_with_no_layer": -1.066}, "r2SCAN": {"vacuum_step_hafnia_less_silica_eV": -0.411, "slab_gap_eV": 3.952, "highest_filled_state_shares": {"O": 0.96, "Si": 0.0, "Hf": 0.04, "Na": 0.0, "Ta": 0.0}, "lowest_empty_state_shares": {"O": 0.4, "Si": 0.01, "Hf": 0.17, "Na": 0.01, "Ta": 0.4}, "threshold_shift_V": -1.418, "largest_force_left_eV_per_angstrom": 0.09, "dopants": {"Na": {"effective_coordination_number": 3.97, "oxygen_bond_angstrom": 2.414, "share_of_its_oxygens_on_Si": 0.71, "share_of_its_oxygens_on_Hf": 0.42}, "Ta": {"effective_coordination_number": 5.13, "oxygen_bond_angstrom": 1.941, "share_of_its_oxygens_on_Si": 0.36, "share_of_its_oxygens_on_Hf": 0.64}}, "Si_O_Si_bridges": 40, "oxygens_on_one_Si": 16, "O_O_bonds": 0}, "structure_from_the_learned_potentials": {"cell_angstrom": [10.5, 10.5, 29.0], "elements": "O O Si O O Si O O O O Si Si O Si O O Si Si Si O Si O O O Si Si O O O O Si Si O O O O Si O O O O O Si O Si Si O Si O O O O Si O O O O O O O O Si O Si Si Si O O Si O O O O O Hf O O O O O O Hf Hf Hf Hf O Hf Hf O O O O O O O Hf O Hf O O O O O O Hf O Hf Hf O O Hf O Hf O O O O O Hf Hf Hf O O Hf O O O Hf O O O Hf Hf O O Hf O O O O Hf Hf O O Na O O Na O O Ta Na O O Ta O Na O Na Na", "tags": "1001110011011110011100101001010001101000000101000011000101100111111101012112212121111221111122222121122112221122212211111111222211122122121122221111111111111111", "positions_angstrom": [[8.872, 3.427, 9.925], [4.109, 6.675, 7.618], [1.584, 4.051, 8.142], [9.932, 0.158, 11.488], [5.915, 5.902, 11.539], [2.551, 5.162, 10.704], [2.352, 7.379, 5.865], [8.678, 5.124, 7.759], [3.0, 0.885, 10.565], [2.529, 6.654, 10.086], [1.629, 8.667, 6.586], [8.096, 9.661, 16.444], [0.948, 8.573, 10.707], [2.168, 8.178, 9.701], [7.732, 9.59, 12.601], [1.655, 8.47, 8.212], [7.398, 9.168, 8.675], [2.01, 8.757, 16.463], [8.632, 8.761, 13.73], [0.766, 3.934, 14.137], [3.836, 0.393, 6.443], [2.869, 3.189, 7.674], [2.607, 7.821, 15.25], [0.127, 3.354, 7.977], [3.618, 6.55, 15.116], [7.943, 5.652, 6.395], [7.91, 9.407, 5.575], [8.035, 9.646, 10.059], [6.96, 10.434, 7.754], [3.28, 8.797, 17.504], [5.672, 6.67, 8.038], [6.789, 10.482, 6.134], [5.194, 10.15, 5.893], [3.529, 9.022, 9.835], [2.879, 2.514, 15.261], [5.534, 3.272, 6.8], [0.454, 9.464, 11.954], [0.074, 8.82, 6.098], [6.182, 8.06, 8.734], [6.534, 6.389, 6.707], [7.602, 4.289, 5.522], [2.514, 9.981, 6.191], [3.943, 3.288, 6.444], [5.526, 0.092, 10.24], [9.007, 8.393, 6.3], [8.294, 0.019, 11.369], [3.984, 0.674, 8.049], [2.973, 6.073, 6.612], [8.116, 2.613, 7.425], [3.692, 1.853, 5.69], [7.733, 4.016, 12.506], [1.553, 4.254, 9.768], [9.042, 3.619, 8.273], [3.614, 4.779, 5.79], [7.008, 1.477, 5.489], [3.964, 4.437, 10.442], [8.846, 6.849, 5.748], [1.706, 10.233, 15.903], [2.178, 5.087, 12.241], [8.65, 8.45, 7.899], [5.913, 5.393, 9.006], [4.099, 0.074, 9.599], [10.227, 6.129, 15.451], [7.764, 3.174, 11.146], [2.887, 0.734, 12.229], [5.512, 4.832, 10.423], [4.23, 0.396, 12.979], [6.287, 3.4, 10.488], [7.038, 2.917, 6.259], [7.796, 1.555, 11.464], [1.665, 5.462, 7.363], [2.276, 2.225, 12.524], [0.557, 6.042, 23.504], [3.942, 0.858, 17.748], [2.818, 4.538, 19.32], [8.198, 7.783, 21.496], [5.477, 0.788, 21.691], [6.469, 9.861, 16.309], [8.242, 2.531, 23.45], [4.246, 9.656, 19.884], [0.552, 2.542, 23.51], [5.359, 2.294, 18.468], [3.457, 7.737, 19.373], [0.212, 7.881, 19.165], [6.056, 5.194, 13.399], [0.55, 9.544, 23.511], [6.95, 4.282, 23.077], [5.275, 9.606, 17.923], [7.165, 5.621, 17.906], [1.775, 3.887, 17.71], [6.483, 0.534, 18.888], [6.982, 3.186, 19.122], [8.198, 4.28, 21.492], [8.242, 9.528, 23.456], [5.477, 4.287, 21.687], [1.7, 7.793, 23.082], [0.227, 0.79, 21.694], [2.678, 0.478, 19.486], [2.948, 7.799, 21.495], [1.192, 1.192, 18.512], [5.992, 2.979, 16.58], [8.198, 0.779, 21.498], [5.477, 7.79, 21.689], [9.423, 2.552, 19.759], [8.449, 6.386, 16.133], [0.225, 7.792, 21.695], [4.362, 2.538, 21.977], [6.948, 7.783, 23.08], [4.643, 3.867, 13.461], [9.327, 4.598, 17.275], [1.698, 0.792, 23.085], [8.247, 6.027, 23.451], [9.613, 2.537, 21.979], [2.617, 5.268, 15.089], [5.801, 2.536, 23.504], [2.993, 9.544, 23.455], [5.361, 7.84, 18.565], [0.055, 2.472, 16.09], [8.587, 4.39, 19.188], [1.659, 1.571, 16.633], [0.597, 4.429, 16.149], [1.723, 9.124, 19.649], [8.02, 7.371, 14.242], [8.5, 0.763, 19.317], [2.948, 4.29, 21.491], [2.998, 6.042, 23.446], [2.995, 2.545, 23.453], [9.615, 6.036, 21.978], [0.728, 8.152, 17.266], [8.397, 8.169, 17.036], [4.169, 5.934, 19.927], [9.611, 9.539, 21.982], [6.946, 0.782, 23.082], [9.489, 9.552, 19.781], [5.804, 6.036, 23.501], [4.365, 6.039, 21.973], [9.59, 6.121, 19.776], [0.227, 4.287, 21.693], [1.818, 6.409, 19.129], [6.915, 5.191, 15.304], [1.702, 4.29, 23.08], [4.36, 9.54, 21.98], [5.8, 9.535, 23.508], [2.948, 0.796, 21.498], [8.34, 2.412, 16.11], [4.589, 6.278, 16.41], [4.664, 6.639, 13.888], [4.762, 1.126, 15.067], [3.814, 2.465, 19.846], [8.784, 9.805, 14.963], [2.577, 3.675, 13.773], [0.501, 6.249, 13.369], [10.106, 8.518, 12.988], [8.688, 0.379, 17.347], [5.771, 4.889, 16.943], [1.726, 10.152, 12.62], [5.279, 8.93, 11.965], [4.425, 4.179, 18.112], [5.394, 1.778, 11.718], [0.653, 2.353, 10.836]]}, "structure_after_r2SCAN": {"cell_angstrom": [10.5, 10.5, 29.0], "elements": "O O Si O O Si O O O O Si Si O Si O O Si Si Si O Si O O O Si Si O O O O Si Si O O O O Si O O O O O Si O Si Si O Si O O O O Si O O O O O O O O Si O Si Si Si O O Si O O O O O Hf O O O O O O Hf Hf Hf Hf O Hf Hf O O O O O O O Hf O Hf O O O O O O Hf O Hf Hf O O Hf O Hf O O O O O Hf Hf Hf O O Hf O O O Hf O O O Hf Hf O O Hf O O O O Hf Hf O O Na O O Na O O Ta Na O O Ta O Na O Na Na", "tags": "1001110011011110011100101001010001101000000101000011000101100111111101012112212121111221111122222121122112221122212211111111222211122122121122221111111111111111", "positions_angstrom": [[8.914, 3.448, 9.916], [4.109, 6.675, 7.618], [1.584, 4.051, 8.142], [10.022, 0.184, 11.414], [6.016, 5.924, 11.533], [2.609, 5.176, 10.69], [2.352, 7.379, 5.865], [8.678, 5.124, 7.759], [3.099, 0.916, 10.587], [2.586, 6.654, 10.038], [1.629, 8.667, 6.586], [8.356, 9.793, 16.47], [1.059, 8.597, 10.737], [2.225, 8.182, 9.684], [7.866, 9.645, 12.619], [1.655, 8.47, 8.212], [7.398, 9.168, 8.675], [2.269, 8.878, 16.518], [8.788, 8.867, 13.764], [0.936, 4.026, 14.204], [3.836, 0.393, 6.443], [2.869, 3.189, 7.674], [2.86, 7.961, 15.283], [0.127, 3.354, 7.977], [3.843, 6.672, 15.12], [7.943, 5.652, 6.395], [7.91, 9.407, 5.575], [8.068, 9.646, 10.054], [6.96, 10.434, 7.754], [3.551, 8.918, 17.543], [5.672, 6.67, 8.038], [6.789, 10.482, 6.134], [5.194, 10.15, 5.893], [3.574, 9.034, 9.796], [3.081, 2.649, 15.282], [5.534, 3.272, 6.8], [0.563, 9.53, 11.944], [0.074, 8.82, 6.098], [6.182, 8.06, 8.734], [6.534, 6.389, 6.707], [7.602, 4.289, 5.522], [2.514, 9.981, 6.191], [3.943, 3.288, 6.444], [5.589, 0.076, 10.211], [9.007, 8.393, 6.3], [8.382, 0.034, 11.343], [3.984, 0.674, 8.049], [2.973, 6.073, 6.612], [8.116, 2.613, 7.425], [3.692, 1.853, 5.69], [7.852, 4.042, 12.506], [1.598, 4.262, 9.767], [9.042, 3.619, 8.273], [3.614, 4.779, 5.79], [7.008, 1.477, 5.489], [4.022, 4.441, 10.465], [8.846, 6.849, 5.748], [1.942, 10.359, 15.983], [2.255, 5.148, 12.231], [8.65, 8.45, 7.899], [5.913, 5.393, 9.006], [4.148, 0.077, 9.596], [10.435, 6.242, 15.498], [7.835, 3.193, 11.153], [2.994, 0.813, 12.254], [5.569, 4.847, 10.444], [4.34, 0.46, 12.997], [6.358, 3.423, 10.507], [7.038, 2.917, 6.259], [7.873, 1.569, 11.448], [1.665, 5.462, 7.363], [2.419, 2.318, 12.535], [0.846, 6.182, 23.553], [4.176, 1.003, 17.786], [3.111, 4.676, 19.376], [8.486, 7.923, 21.544], [5.766, 0.928, 21.739], [6.734, 9.995, 16.34], [8.53, 2.671, 23.498], [4.531, 9.796, 19.92], [0.841, 2.682, 23.558], [5.632, 2.413, 18.508], [3.749, 7.871, 19.421], [0.499, 8.006, 19.232], [6.227, 5.266, 13.411], [0.839, 9.684, 23.559], [7.238, 4.422, 23.126], [5.53, 9.745, 17.948], [7.395, 5.76, 17.909], [2.056, 4.059, 17.745], [6.764, 0.664, 18.922], [7.224, 3.342, 19.175], [8.486, 4.42, 21.54], [8.53, 9.668, 23.504], [5.765, 4.427, 21.736], [1.988, 7.933, 23.13], [0.516, 0.93, 21.742], [2.95, 0.612, 19.548], [3.236, 7.939, 21.543], [1.466, 1.366, 18.606], [6.242, 3.071, 16.615], [8.486, 0.919, 21.546], [5.765, 7.931, 21.738], [9.677, 2.693, 19.797], [8.66, 6.507, 16.157], [0.514, 7.932, 21.743], [4.65, 2.678, 22.025], [7.237, 7.923, 23.128], [4.818, 3.96, 13.485], [9.554, 4.703, 17.331], [1.986, 0.932, 23.133], [8.535, 6.167, 23.499], [9.901, 2.677, 22.027], [2.814, 5.417, 15.024], [6.089, 2.676, 23.553], [3.282, 9.684, 23.503], [5.643, 7.981, 18.582], [0.323, 2.583, 16.189], [8.836, 4.525, 19.249], [1.935, 1.692, 16.718], [0.805, 4.544, 16.236], [2.008, 9.264, 19.689], [8.185, 7.487, 14.299], [8.778, 0.886, 19.36], [3.237, 4.43, 21.54], [3.287, 6.182, 23.494], [3.284, 2.686, 23.501], [9.903, 6.176, 22.026], [1.004, 8.25, 17.324], [8.668, 8.297, 17.034], [4.466, 6.062, 19.966], [9.899, 9.679, 22.03], [7.235, 0.922, 23.13], [9.772, 9.692, 19.827], [6.093, 6.176, 23.55], [4.654, 6.179, 22.021], [9.868, 6.247, 19.827], [0.515, 4.427, 21.742], [2.106, 6.548, 19.198], [7.123, 5.282, 15.302], [1.991, 4.43, 23.128], [4.649, 9.68, 22.028], [6.088, 9.676, 23.556], [3.236, 0.936, 21.546], [8.6, 2.507, 16.144], [4.787, 6.348, 16.417], [4.892, 6.772, 13.891], [5.018, 1.391, 15.039], [4.108, 2.605, 19.899], [8.993, 9.942, 14.96], [2.723, 3.776, 13.795], [0.759, 6.392, 13.458], [10.241, 8.6, 13.002], [8.969, 0.488, 17.384], [6.015, 4.991, 16.957], [1.804, 10.256, 12.624], [5.36, 8.978, 12.089], [4.692, 4.295, 18.152], [5.473, 1.775, 11.648], [0.725, 2.407, 10.924]]}, "run_times": ["melt and quench of 2 cells with the learned potential PET-MAD, 64 runs (160 atoms): 1,994 to 6,026 s each on 4 vCPUs (AMD EPYC, Intel Xeon).", "r²SCAN relaxation, 127 runs (160 atoms): 106 to 1,113 s each on 16 vCPUs (AMD EPYC, Intel Xeon).", "HSE06 single point, 4 runs (160 atoms): 590 to 739 s each on 16 vCPUs (AMD EPYC, Intel Xeon)."]}